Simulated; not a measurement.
{"formula": "EuCu3Mn4O12", "space_group": "Im-3", "property": "magnetic ground state among collinear orders", "method": {"name": "r²SCAN+U (U = 1.7 eV on Mn)", "program": "dft", "known_error": "On oxides and halides with a U in our tests, it told rightly whether a magnet has a net moment or is an antiferromagnet in 158 of 184, missed measured ordered moments by 0.3 μB on average, and gave an order to 10 of 11 that really have none. Its competing phases and elements may have used one too. Put on one zero, their energies agreed within 0.13 meV per atom in nine of ten, but about one magnetic run in fifty ended in another state."}, "notes": ["The moments are spins alone, and a site's is that within a sphere whose radius is about 0.4 of its atom's shortest bond.", "Moments that are too large can reverse the polarisation's sign, as they do in iron.", "r²SCAN puts Eu's filled 4f levels too high, which narrows the gap of a compound of divalent Eu or closes it, and its volume can be 5% too small. It also binds trivalent Eu too weakly, by about 0.6 eV for each Eu atom beyond its usual error, in our test against measurement."], "caution": "Some of these results are doubtful; see the notes after them.", "structure": {"cell": {"a": 7.27}, "sites": [["Eu", "2a", 0, 0, 0], ["Cu", "6b", 0, 0.5, 0.5], ["Mn", "8c", 0.25, 0.25, 0.25], ["O", "24g", 0, 0.1795, 0.301]], "relaxed_in": "r²SCAN+U (U = 1.7 eV on Mn)", "starting_structure": "a calculated one from the Materials Project"}, "values": {"magnetic_order": "ferrimagnetic", "kind_of_order_is_decided_in_this_method": false, "net_moment_μB_per_formula_unit": 3.67, "magnetisation_T": 0.22, "site_moments_μB": {"Eu": -6.14, "Cu": -0.64, "Mn": 2.84, "O": -0.09}, "spin_polarisation_at_fermi_level_percent": -12, "list_of_orders": [{"order": "the ground state's order (spins opposed in all of the Cu–Mn pairs at 3.15 Å, none of the Mn–Mn pairs at 3.63 Å and all of the Eu–Mn pairs at 3.15 Å)", "energy_meV_per_magnetic_atom": -48}, {"order": "Cu opposed to Eu and Mn (spins opposed in all of the Cu–Mn pairs at 3.15 Å, none of the Mn–Mn pairs at 3.63 Å and none of the Eu–Mn pairs at 3.15 Å)", "energy_meV_per_magnetic_atom": -46}, {"order": "Cu and Mn opposed to Eu (spins opposed in none of the Cu–Mn pairs at 3.15 Å, none of the Mn–Mn pairs at 3.63 Å and all of the Eu–Mn pairs at 3.15 Å)", "energy_meV_per_magnetic_atom": -2.7}, {"order": "parallel spins", "energy_meV_per_magnetic_atom": 0}, {"order": "spins opposed in half of the Cu–Mn pairs at 3.15 Å, all of the Mn–Mn pairs at 3.63 Å and half of the Eu–Mn pairs at 3.15 Å", "energy_meV_per_magnetic_atom": 27}]}, "ground_state": {"method": "r²SCAN+U", "program": "dft", "energy_above_hull_meV_per_atom": 0}, "notes_on_the_results": {"notes": ["By their coarse meshes of k-points, the list's energies can be several meV off.", "The polarisation is averaged over about 0.1 eV, and is negative since it favours the minority spin.", "Its Eu has a moment of about 6 μB, which marks it as trivalent, or nearly so. The real trivalent ion has no moment in its ground state, since its orbital moment, which is left out here, cancels its spin. r²SCAN+U also puts its one empty majority-spin 4f level at or just above the Fermi level, which closes any real gap or makes it far too narrow.", "The magnetic order is undecided, since the states that were compared may fill their orbitals differently. The values are for the one that ends lowest. Cu and Mn spins are opposed in all of the Cu–Mn pairs at 3.15 Å and in none of the Cu–Cu pairs at 3.63 Å. The pairs of Cu and Mn spins that O bridges at over 140° are Mn–O–Mn at 3.63 Å (142°), all parallel.", "This is the lowest state found from 39 collinear starts. The list's distances and energies, per Eu or Cu or Mn atom, are from rougher runs with fewer k-points, on one structure close to the final one. With the two compared states relaxed and with the full k-points, this state lies 44 meV per Eu or Cu or Mn atom below parallel spins. The list leaves out further states, from +3.2 up.", "Parallel spins weren't found with it split alike, so the difference between the two isn't a coupling of spins alone.", "A distortion to a lower symmetry shifts atoms by up to 0.01 Å, which is averaged out in the structure that is given.", "The electrons with a U may settle in several states, and this is the lowest that a search found in this cell.", "The minority spin has a gap of 0.41 eV, with the Fermi level within 0.05 eV of its upper edge.", "The crystal comes out as a metal with its U, which suits insulators: a U favours moments, and an order of charges or orbitals that would open a gap can be missed."]}}